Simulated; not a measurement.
{"formula": "MnZnSb", "space_group": "P2_1/m", "property": "magnetocrystalline anisotropy and orbital moments", "method": {"name": "r²SCAN with spin–orbit coupling, in the projected form, by second variation, summed by tetrahedra", "program": "dft", "known_error": "On 20 ferromagnetic metals in our tests, given their measured structures and orders, it had the measured easy direction for 16 and the anisotropy constant within a factor of two for 10, but another order can reverse its sign. r²SCAN has no unique form for spins that can tilt. On 60 random magnets with small cells, in the DFT code but with smearing, older PAW data and coarser k-meshes, the spin–orbit part in its multicollinear form, which we trust less, differed from the projected form's by a median of 21%, and had the other sign for 6. In the projected form, second variation came within 10% of self-consistent runs for 56 of the 58 of those that had both."}, "notes": ["An element's sites are numbered as they come in the structure.", "The remaining notes are on the crystal's structure and ground state.", "r²SCAN can give a metal moments that are too large, or that the real one lacks, and can choose the wrong order.", "r²SCAN's large moments on Mn made several metals' volumes over 5% too large in our tests."], "caution": "The crystal's structure or ground state is in some doubt; see the notes after the results.", "structure": {"cell": {"a": 4.337, "b": 4.227, "c": 6.192, "beta": 91.81}, "sites": [["Mn", "2e", 0.2269, 0.25, 0.4994], ["Zn", "2e", 0.7369, 0.25, 0.2258], ["Sb", "2e", 0.7242, 0.25, 0.7881]], "relaxed_in": "r²SCAN", "starting_structure": "a calculated one from the Open Quantum Materials Database"}, "values": {"anisotropy_constant_MJ_per_m3": 0.33, "anisotropy_energy_meV_per_magnetic_atom": 0.12, "easy_axis": "[−0.09 0 1]", "hard_axis": "[1 0 0.06]", "direction_is_clear_of_the_k_point_error": true, "orbital_moments_μB": {"spins along [−0.09 0 1]": {"Mn": 0.033}, "spins along b": {"Mn": 0.026}}}, "ground_state": {"method": "r²SCAN", "program": "dft", "energy_above_hull_meV_per_atom": 38, "magnetic_order": "antiferromagnetic"}, "notes_on_the_results": {"notes": ["In the calculated order, spins are parallel out to 2.89 Å, and opposed in all of the Mn–Mn pairs at 3.17 Å and in none at 4.23 Å. The real crystal's pattern can be another.", "Spin–orbit coupling is added to the collinear state by second variation. In r²SCAN the spin moments within atomic spheres are Mn ±3.67, Zn ±0.05 μB.", "The easiest direction is [−0.09 0 1]. Spins along b cost 0.115 meV per magnetic atom more, and along [1 0 0.06], the hardest, 0.355. The barrier between the first two is K = 0.325 MJ/m³, to within about 0.040 from the k-points and how they are summed.", "In meV per magnetic atom, the energy along b less that along [−0.09 0 1] is made of +0.152 from spin–orbit coupling in second variation with smearing, −0.004 from removing the smearing and −0.032 from the dipolar fields between the atoms (without a sample's shape). Half the change in each element's spin–orbit energy is Mn +0.009, Zn +0.004, Sb +0.139. That splits what two elements cause together equally between them, and would add up to the first part if second order were exact.", "Orbital moments are means over a site's atoms, projected on orthogonalised (Löwdin) atomic orbitals, in second variation, and positive where parallel to the atom's spin.", "The dipolar part is summed over the spin density of the run without spin–orbit coupling. It leaves out each atom's field on itself, taking an atom to be all the points that lie nearest to it.", "In its projected form, r²SCAN sees the spin density only along the direction that is being tested, so a tilt of the spins away from that direction has no exchange field.", "The finest k-mesh has 1,440 points. The directions' energies are summed on it by tetrahedra, which have no smearing but converge more slowly with the k-mesh. The density, the spin and orbital moments and the elements' shares have a Gaussian smearing of 0.1 eV. The PAW data and the cutoff, of 528 eV, are the defaults of the DFT code.", "The anisotropy is for 0 K, and includes the dipolar energy. We haven't tested the orbital moments against measurements. The anisotropy belongs to the distorted crystal, and can be quite different in space group P4/nmm, with which the relaxation began.", "The remaining notes are on the crystal's structure and ground state.", "The crystal's relaxation began in space group P4/nmm with 6 atoms in the primitive cell, and didn't keep that symmetry.", "Against the structure on which the magnetic orders were first compared, the lowest one's relaxation strains the crystal by up to 3.0% and shifts atoms by up to 0.11 Å."]}, "run_times": {"this_property": ["r²SCAN single point (12 atoms, 180 k-points, spin-polarised): 16 s on 8 vCPUs (Intel Xeon).", "NumPy and SciPy, dipolar sum over the spin density: 4 s on 8 vCPUs (Intel Xeon).", "r²SCAN single point with force-theorem magnetic anisotropy, continued from the converged state (12 atoms, 180 k-points, 1,440-point k-mesh for the non-self-consistent bands, spin-polarised): 4.0 min on 8 vCPUs (Intel Xeon).", "Together these used 35 vCPU-minutes."]}}